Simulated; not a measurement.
{"formula": "Y3Ga5O12", "space_group": "Ia-3d", "property": "sound speeds, the Debye temperature, and rough estimates of the thermal conductivity", "method": {"name": "Christoffel's equation for sound, starting from the crystal as relaxed in RPBE", "program": "dft", "run_in": "RPBE", "by_quantity": ["Debye temperature, longitudinal speed of sound, transverse speed of sound: RPBE, from the elastic constants"], "in_general": "The elastic constants, from strained cells in the ground state's own method, give the speeds and the Debye temperature. Cahill's model gives the conductivity of a glass, and Slack's formula a rough one for the crystal, with no scattering calculated and the anharmonicity guessed from Poisson's ratio. In our test on 51 measured crystals, with r²SCAN's elastic constants, Slack's was typically off by a factor of 2.6, either way. The ground state's own program gives the stresses. Our own scripts fit the elastic constants to them, and apply the published formulas."}, "values": {"longitudinal_sound_speed_of_a_polycrystal_in_km/s": 6.66, "shear_sound_speed_of_a_polycrystal_in_km/s": 3.73, "Debye_mean_of_the_sound_speeds_in_km/s": 4.15, "highest_sound_speed_in_any_direction_in_km/s": 6.77, "lowest_sound_speed_in_any_direction_in_km/s": 3.53, "acoustic_impedance_of_a_polycrystal_in_MRayl": 36.3, "Debye_temperature_from_the_elastic_constants_in_K": 535, "least_lattice_thermal_conductivity_at_300_K_by_Cahill's_model_in_W/(m_K)": 1.21, "lattice_thermal_conductivity_at_300_K_by_Slack's_formula_in_W/(m_K)": 3.1}, "structure": {"cell": {"a": 12.527}, "sites": [["Y", "24c", 0.125, 0, 0.25], ["Ga", "16a", 0, 0, 0], ["Ga", "24d", 0.375, 0, 0.25], ["O", "96h", 0.0264, 0.0549, 0.6508]], "relaxed_in": "RPBE", "starting_structure": "a measured one from the Crystallography Open Database"}, "notes_on_the_results": {"notes": ["Sound, from the elastic constants by the DFT code's RPBE: in a polycrystal 6.66 km/s lengthwise and 3.73 in shear, from a bulk modulus of 141 GPa, a shear modulus of 75.9 GPa and a density of 5.46 g/cm³. Its acoustic impedance is 36.3 MRayl.", "The three waves' speeds in km/s are 6.51, 3.87 and 3.87 along a. Over all directions they range from 3.53 to 6.77.", "Debye temperature: 535 K, from a mean speed of 4.15 km/s, which is over the single crystal's directions and weights the slowest waves most.", "Cahill's model gives 1.21 W/(m K) at 300 K for the conductivity that its lattice would have as a glass, which is roughly the least that it could have.", "Slack's formula gives 3.1 W/(m K) at 300 K, for 80 atoms in the primitive cell and a Grüneisen parameter of 1.61, which is only guessed from Poisson's ratio, 0.27. No scattering of phonons was calculated."]}, "run_times": {"this_calculation": ["RPBE relaxation in a fixed cell for the elastic constants, 2 runs (80 atoms, 3×3×3 k-mesh, 6 steps): 93 s to 3.2 min each on 16 vCPUs (AMD EPYC)."]}}